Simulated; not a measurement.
{"formula": "Fe2Si3", "space_group": "P-4c2", "property": "effective masses", "method": {"name": "r²SCAN without spin–orbit coupling or phonons, as the bare bands' conductivity masses, averaged over each edge's carriers at 300 K", "program": "The DFT code and BoltzTraP2 26.3.1", "known_error": "We have no test on magnets, whose masses depend strongly on the functional."}, "notes": ["A carrier's mass is the harmonic mean over directions.", "The distance to the next band is the least at one k-point, among the states within 0.1 eV of the edge.", "A density-of-states mass is that of one band with both spins which would hold as many carriers.", "The moments are held in their order, which a real crystal may have lost at 300 K. Another order, even of nearly the same energy, can halve or double a heavy mass.", "The remaining notes are on the crystal's structure and ground state.", "r²SCAN puts the magnetic metals Cr, Fe and Co too low in energy beside many of their compounds, so one that has been made can seem unstable, most of all where that element is among its competing phases.", "r²SCAN can choose the wrong magnetic order, or give one to a crystal that really has none."], "caution": "Some of these results are doubtful; see the notes after them.", "values": {"electron_mass_mₑ": 2.2, "electron_masses_by_direction_mₑ": {"in the ab plane": 1.8, "along c": 4.5}, "electron_density_of_states_mass_mₑ": 1.5, "effective_density_of_conduction_states_at_300_K_per_cm3": 4.5e+19, "conduction_bottom_at": "Γ", "distance_to_the_next_conduction_band_of_its_spin_eV": 0.06, "distance_to_the_conduction_bottom_of_the_other_spin_eV": 0.11, "hole_mass_mₑ": 0.49, "hole_masses_by_direction_mₑ": {"in the ab plane": 0.86, "along c": 0.26}, "hole_density_of_states_mass_mₑ": 0.36, "effective_density_of_valence_states_at_300_K_per_cm3": 5.3e+18, "valence_top_at": "Γ", "distance_to_the_next_valence_band_of_its_spin_eV": 0.76, "distance_to_the_valence_top_of_the_other_spin_eV": 0.29}, "structure": {"cell": {"a": 5.286, "c": 8.384}, "sites": [["Fe", "2a", 0, 0, 0.25], ["Fe", "2d", 0.5, 0.5, 0], ["Fe", "4i", 0, 0.5, 0.1289], ["Si", "4e", 0.3252, 0.3252, 0.25], ["Si", "8j", 0.1474, 0.2912, 0.9098]], "relaxed_in": "r²SCAN", "starting_structure": "a guess, made by putting other elements into a known structure and scaling its cell"}, "ground_state": {"method": "r²SCAN", "program": "dft", "energy_above_hull_meV_per_atom": 106, "magnetic_order": "ferrimagnetic"}, "notes_on_the_results": {"notes": ["The gap of these bands, 0.26 eV, is well under HSE06's, 0.69, but HSE06 can overstate the gaps of such compounds, so either may be the nearer.", "The real crystal may be a metal, without these band edges.", "The remaining notes are on the crystal's structure and ground state.", "Another structure of this formula, one built by analogy with a form of Ru₂Si₃, in space group Pbcn, lies 26 meV per atom below the crystal.", "Calculated moments can open a gap as narrow as this crystal's in one that is really a metal, as r²SCAN's do in TaSe₂, though a real gap may also be wider."]}, "run_times": {"this_property": ["r²SCAN single point with band energies, 6 runs (20 atoms, 150 k-points, spin-polarised): from 21 s (bands at 32 k-points) to 74 s (bands at 155 k-points) on 16 vCPUs, summing to 4.8 min.", "BoltzTraP2, band interpolation and Boltzmann transport (20 atoms, 9 bands, 515 irreducible k-points): 10 s on 4 vCPUs (AMD EPYC).", "Together these used 78 vCPU-minutes."]}}